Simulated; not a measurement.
{"material": "amorphous Si₉₅Na₅ oxide", "family": "silicate glasses and oxynitrides", "design": {"base": "Si", "second": "Na", "second_percent": 5, "third": null, "third_percent": 0, "fourth": null, "fourth_percent": 0, "nitrogen": 0}, "nominal_atomic_percent": {"Na": 1.71, "O": 65.81, "Si": 32.48}, "method": "One cell of this glass, which learned potentials quenched from the melt and DFT then relaxed. One cell's values scatter about the glass's. Springs kept the hot anions from pairing. So fast a quench leaves more disorder than a real glass has, and the composition may really crystallise or unmix. VASP then calculated the cells in r²SCAN+rVV10 at one k-point, without spin. A cell counts as relaxed if no force is over 0.15 eV/Å. A learned potential proposes how the ions follow a strain or a field, and directions in which it slides are pinned. That can leave one cell's modulus a fifth too high. The moduli are Voigt's averages, an upper bound. Neighbours are counted within 1.32 times the cation's usual distance to its three nearest anions, and their means are over the cations. The mean bond length averages each kind of bond's median. The formation energy is from the elements' crystals and molecules, whose runs had their own cutoff and k-meshes, with no correction. The electrons' responses are plain r²SCAN's. The spectrum is of independent electrons on a finer mesh, with the empty bands raised by HSE06's shift. Tauc's line is fitted where α is 30,000 to 200,000 per cm, and no gap is given where it ends well below the cells' lowest transitions. The index is at 633 nm, from ε∞ in a finite field, with that spectrum's dispersion.", "check_against_measurements": {"summary": "Against measurements on dense films and bulk glasses of oxides and oxynitrides, this method's mean error, and its root-mean-square error in a change, were: density 1% low and 5% (45 cases); Young's modulus 18% low and 21% (29 cases); index 1% high and 3% (34 cases); dielectric constant κ 3% low and 37% (76 cases); Tauc gap 13% low and 23% (31 cases, and 1 with no value). Over amorphous materials of all sorts, they were 1% high and 2% for 50 bond lengths, and 1% high and 13% for 53 coordination numbers. No formation energy or thermal conductivity was compared.", "properties": {"density": {"bar": "met", "least_change_taken_as_resolved": "12%"}, "Young's modulus": {"bar": "missed, with an error in a change of 21% (23% among films), against a bar of 11% and 64% for predicting no change", "least_change_taken_as_resolved": "26%"}, "refractive index": {"bar": "missed, with an error in a change of 4.1% among films, against a bar of 3.5% and 19% for predicting no change", "least_change_taken_as_resolved": "7%"}, "dielectric constant κ": {"bar": "missed, with an error in a change of 37% (45% among films), against a bar of 15% and 90% for predicting no change", "least_change_taken_as_resolved": "57%"}, "Tauc gap": {"bar": "missed, with an error in a change of 23%, against a bar of 9% and 39% for predicting no change", "least_change_taken_as_resolved": "26%"}, "mean bond length": {"bar": "missed, with an error in a change of 2.7% among films, against a bar of 2% and 22% for predicting no change", "least_change_taken_as_resolved": "4%"}, "mean coordination number": {"bar": "missed, with an error in a change of 13% (15% among films), against a bar of 10% and 69% for predicting no change", "least_change_taken_as_resolved": "17%"}}}, "atoms_in_the_cell": {"Na": 2, "O": 67, "Si": 33}, "density_g_per_cm3": 2.313, "youngs_modulus_gpa": 67.088, "mean_coordination": 4.057, "mean_bond_length_angstrom": 1.67, "formation_energy_ev_per_atom": -2.957, "static_dielectric_constant": 4.181, "refractive_index": 1.48, "tauc_gap_ev": 7.842, "bulk_modulus_gpa": 37.446, "shear_modulus_gpa": 27.921, "electronic_dielectric_constant": 2.166, "hse06_gap_between_levels_at_gamma_ev": 5.29, "failures": [], "structure_from_the_learned_potential": {"cubic_cell_side_angstrom": 11.385, "positions_angstrom": {"Na": [[0.069, 9.963, 8.506], [4.723, 5.365, 6.773]], "O": [[3.6, 10.33, 11.29], [6.414, 4.515, 9.457], [4.731, 3.348, 11.071], [5.981, 8.397, 10.191], [1.111, 1.643, 5.921], [10.289, 5.094, 5.032], [10.346, 8.205, 11.268], [1.159, 6.537, 0.507], [1.007, 8.096, 4.308], [7.988, 1.341, 6.53], [10.735, 1.955, 1.196], [3.335, 8.072, 10.76], [8.607, 4.962, 2.889], [6.111, 3.004, 7.26], [1.219, 9.666, 0.479], [5.604, 8.205, 3.203], [4.437, 7.009, 8.6], [9.814, 8.17, 8.574], [4.377, 4.234, 5.045], [3.539, 7.319, 4.747], [6.907, 4.738, 0.669], [5.178, 0.92, 0.378], [5.746, 10.224, 1.633], [6.904, 7.562, 7.919], [10.423, 1.66, 7.444], [3.48, 0.079, 2.22], [8.074, 9.776, 10.605], [1.334, 10.479, 5.338], [1.554, 1.785, 2.73], [8.156, 2.716, 1.752], [5.102, 9.528, 7.937], [10.97, 6.346, 7.127], [5.597, 0.41, 6.616], [10.344, 9.925, 4.223], [7.194, 8.098, 1.121], [9.134, 0.54, 2.807], [8.798, 7.546, 6.143], [2.035, 10.606, 9.426], [8.401, 2.904, 8.585], [6.084, 7.288, 5.538], [7.941, 9.599, 3.093], [6.171, 4.102, 3.033], [10.256, 9.928, 1.684], [4.741, 5.9, 10.98], [2.888, 0.181, 7.199], [2.148, 6.139, 2.876], [1.115, 4.048, 1.456], [8.771, 0.272, 8.881], [8.282, 7.081, 10.362], [10.98, 5.876, 2.565], [10.793, 3.341, 3.304], [7.118, 9.606, 6.274], [10.932, 6.167, 9.868], [3.702, 1.344, 9.555], [3.187, 0.822, 4.637], [1.164, 8.289, 9.778], [10.534, 10.667, 10.532], [6.107, 2.179, 4.732], [2.314, 5.895, 9.679], [4.719, 9.575, 5.32], [1.482, 5.753, 5.419], [11.058, 8.895, 6.467], [8.636, 0.782, 0.154], [1.355, 1.757, 8.542], [4.131, 2.553, 2.955], [6.261, 1.867, 9.601], [0.414, 3.894, 7.005]], "Si": [[10.134, 7.701, 7.053], [8.961, 11.101, 10.388], [7.279, 7.992, 6.406], [0.253, 9.351, 5.001], [9.394, 10.334, 2.974], [2.05, 6.826, 4.331], [0.405, 2.753, 2.156], [2.153, 0.417, 5.769], [5.594, 8.162, 8.659], [1.024, 5.64, 1.818], [6.802, 3.123, 8.736], [9.83, 7.353, 10.004], [6.431, 1.752, 6.225], [8.896, 1.532, 7.857], [2.343, 9.426, 10.65], [9.182, 1.514, 1.497], [4.913, 1.841, 10.502], [2.529, 0.612, 8.738], [3.696, 6.694, 10.043], [4.466, 11.014, 1.033], [5.723, 4.628, 10.958], [3.086, 1.356, 3.11], [10.117, 4.816, 3.44], [0.118, 5.21, 6.11], [5.605, 10.209, 6.535], [4.945, 8.096, 4.657], [1.039, 6.735, 10.284], [7.445, 4.127, 2.094], [6.623, 9.061, 2.287], [0.501, 2.299, 7.255], [11.016, 9.607, 0.318], [5.119, 3.339, 4.021], [7.403, 8.337, 10.938]]}}, "structure_relaxed_by_dft": {"cubic_cell_side_angstrom": 11.364, "positions_angstrom": {"Na": [[0.061, 9.959, 8.493], [4.87, 5.351, 6.759]], "O": [[3.597, 10.299, 11.272], [6.417, 4.516, 9.426], [4.737, 3.341, 11.037], [5.955, 8.373, 10.198], [1.126, 1.645, 5.908], [10.247, 5.09, 5.033], [10.318, 8.178, 11.261], [1.165, 6.51, 0.494], [0.996, 8.063, 4.308], [7.966, 1.338, 6.502], [10.709, 1.944, 1.196], [3.32, 8.052, 10.722], [8.588, 4.961, 2.882], [6.115, 3.026, 7.234], [1.212, 9.638, 0.487], [5.578, 8.195, 3.209], [4.433, 7.007, 8.561], [9.789, 8.164, 8.569], [4.352, 4.251, 5.028], [3.526, 7.3, 4.759], [6.9, 4.744, 0.656], [5.181, 0.911, 0.367], [5.751, 10.202, 1.626], [6.905, 7.58, 7.921], [10.411, 1.598, 7.413], [3.485, 0.077, 2.215], [8.05, 9.744, 10.591], [1.348, 10.463, 5.302], [1.543, 1.764, 2.737], [8.133, 2.719, 1.746], [5.101, 9.541, 7.949], [10.959, 6.342, 7.122], [5.566, 0.438, 6.61], [10.329, 9.909, 4.224], [7.188, 8.065, 1.14], [9.106, 0.543, 2.81], [8.791, 7.546, 6.129], [2.025, 10.59, 9.419], [8.411, 2.897, 8.555], [6.077, 7.289, 5.545], [7.922, 9.577, 3.112], [6.148, 4.112, 3.016], [10.221, 9.913, 1.684], [4.727, 5.889, 10.937], [2.884, 0.164, 7.187], [2.159, 6.126, 2.866], [1.117, 4.03, 1.454], [8.731, 0.257, 8.858], [8.255, 7.048, 10.35], [10.97, 5.864, 2.565], [10.772, 3.338, 3.305], [7.102, 9.618, 6.267], [10.903, 6.141, 9.848], [3.707, 1.342, 9.525], [3.208, 0.829, 4.632], [1.146, 8.273, 9.755], [10.507, 10.64, 10.511], [6.081, 2.191, 4.708], [2.304, 5.878, 9.63], [4.695, 9.563, 5.332], [1.468, 5.711, 5.399], [11.052, 8.893, 6.47], [8.605, 0.776, 0.153], [1.352, 1.752, 8.528], [4.112, 2.562, 2.933], [6.269, 1.864, 9.566], [0.366, 3.873, 7.004]], "Si": [[10.124, 7.697, 7.05], [8.931, 11.072, 10.368], [7.276, 8.004, 6.403], [0.262, 9.332, 4.996], [9.371, 10.317, 2.983], [2.045, 6.794, 4.33], [0.401, 2.739, 2.157], [2.163, 0.415, 5.753], [5.584, 8.165, 8.658], [1.032, 5.623, 1.811], [6.813, 3.125, 8.709], [9.805, 7.329, 9.993], [6.411, 1.767, 6.2], [8.881, 1.51, 7.828], [2.33, 9.405, 10.629], [9.151, 1.511, 1.494], [4.921, 1.832, 10.47], [2.526, 0.607, 8.724], [3.683, 6.678, 9.998], [4.469, 10.987, 1.027], [5.719, 4.628, 10.925], [3.084, 1.352, 3.102], [10.094, 4.814, 3.441], [0.103, 5.194, 6.108], [5.585, 10.214, 6.535], [4.923, 8.084, 4.666], [1.032, 6.713, 10.252], [7.427, 4.132, 2.084], [6.613, 9.036, 2.297], [0.492, 2.281, 7.241], [10.987, 9.583, 0.324], [5.092, 3.354, 4.0], [7.384, 8.305, 10.933]]}}, "run_times": ["melt and quench on the learned potential PET-MAD-S 1.6 (with VASP's single points, to correct its pressure), 4 runs (99 to 102 atoms): 4,006 to 8,497 s each on 4 vCPUs (AMD EPYC, Intel Xeon).", "r²SCAN+rVV10 relaxation in VASP, 6 runs (99 to 102 atoms): 302 to 2,303 s each on 16 vCPUs (AMD EPYC, Intel Xeon).", "r²SCAN response to a field in VASP, 4 runs (99 to 102 atoms): 819 to 1,619 s each on 16 vCPUs (AMD EPYC, Intel Xeon).", "r²SCAN response to a field in VASP (again, by damped steps, as the Born charges had missed their sum rule), 3 runs (99 to 102 atoms): 1,059 to 3,161 s each on 16 vCPUs (AMD EPYC, Intel Xeon).", "r²SCAN+rVV10 force constants in VASP, 4 runs (99 to 102 atoms): 757 to 1,441 s each on 16 vCPUs (AMD EPYC).", "r²SCAN+rVV10 elastic constants in VASP, 6 runs (99 to 102 atoms): 1,124 to 2,018 s each on 16 vCPUs (AMD EPYC, Intel Xeon).", "HSE06 levels in VASP, 4 runs (99 to 102 atoms): 102 to 209 s each on 16 vCPUs (AMD EPYC).", "r²SCAN optical spectrum in VASP, 4 runs (99 to 102 atoms): 504 to 681 s each on 16 vCPUs (AMD EPYC, Intel Xeon).", "melt and quench on the learned potential PET-MAD-S 1.6, 2 runs (99 atoms): 2,858 to 9,451 s each on 4 vCPUs (AMD EPYC, Intel Xeon)."]}